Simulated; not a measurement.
{"fragment": "MoH", "formula": "MoH", "face": "Mo₃Si(110)", "about": "Part of a network of reactions for the thermal atomic layer deposition of Mo3Si on itself. The slab was cut from the crystal at rev-vdW-DF2's lattice (a = 4.891 Å), and is 6.7 Å thick, with its lowest 44% of atoms held and Si outermost. In rev-vdW-DF2 it had the lowest surface energy of 15 endings of 5 low-index faces that aren't polar, each in its smallest cell, at chemical potentials midway between those of the film's equilibria with its two neighbouring solids. In rev-vdW-DF2's tests of this slab with Cl, CO and an adatom, a finer k-mesh than the energies' moved an energy of adsorption by up to 0.008 eV (0.5%), a wider cell (where the site was the same) by 0.005 eV (0.3%), and more held layers by 0.05 eV (3.1%), where the percentages are of those energies' mean size.", "method": "Plane-wave PAW DFT. rev-vdW-DF2 made the structures and vibrations, from starts that learned potentials proposed, and r²SCAN+rVV10, optB88-vdW and RPBE are single points on those structures. optB88-vdW is close kin to rev-vdW-DF2, so their agreement shows little, and RPBE has no dispersion, so it binds large fragments too weakly. A star marks what is adsorbed. Each fragment is alone in its cell on a clean face, where a film that grows is crowded and rough. Energies are electronic, with no zero-point energy unless they say so. The slab is Mo48Si24, with its lowest 32 atoms held, in a cell of 1.35 nm² by 22.5 Å, with a dipole correction. Its k-mesh is 2×2 shifted for structures and 3×3 shifted for energies, which are extrapolated from a Gaussian smearing of 0.2 eV. Each energy had a search for lower electronic states. rev-vdW-DF2's also tested for a magnet, and the other methods have spin only where it found one. Free molecules and solids were relaxed in rev-vdW-DF2 too, in cells and meshes of their own, and each method has one cutoff for them and the slab. Atoms count as bonded within 1.22 times the sum of their covalent radii plus 0.1 Å, and hollows of different stacking aren't told apart. Wavenumbers are with the slab held still, so by the reduced mass the stretch of a bond to one of its atoms is too low, by up to about half where that atom is much the lighter.", "search": "The learned potential PET-MAD relaxed 32 starts, which were made by docking it at random sites. It then tried 16 changes to the lowest. Another learned potential relaxed 48 more starts. DFT relaxed 3 of the proposed structures.", "known_errors": ["Against 9 binding energies of H, O and small molecules on Ru, Rh and Ir, derived from measurements, the mean absolute error was 0.33 eV (29% of the mean size) in rev-vdW-DF2, 0.49 (43%) in r²SCAN+rVV10, 0.33 (29%) in optB88-vdW and 0.29 (25%) in RPBE. In rev-vdW-DF2, all of them were too strong. RPBE's error is mostly that of NH₃ and two alkanes, which it binds too weakly or not at all. In rev-vdW-DF2, 7 differences between them of over 0.2 eV (0.61 on average) were 25% off, and 100% had the right sign. So rev-vdW-DF2 missed our pass mark (0.2 eV and 25%, with differences under 50% off and 85% right in sign). Trends between faces are barely tested. No measured case had a halogen, a precursor or a large ligand, or was on Mo or a compound.", "In all 26 whole reactions that were checked against tabulated enthalpies (of metal halides, carbonyls and RuO₄), all four methods put the way from the gaseous precursor to the film too far uphill, by a mean 1.6 to 1.9 eV a molecule (47% to 57% of the mean size). Their spread doesn't show this error, and how it's shared among the steps is unknown.", "A random 75 early fragments were searched again, about three times as hard and from another seed. In rev-vdW-DF2 that found a state over 0.1 eV lower (3% of a mean formation energy) in 6 of them, by at most 0.8 eV. The larger ones among them had had about 50 to 65 starts on PET-MAD, where later ones have 112."], "first_starts_that_became_something_else_on_PET-MAD": {"Mo* + H*": 2}, "formation_energy_eV": {"reaction": "Mo(solid) + 0.5 H2(g) → MoH*", "rev-vdW-DF2": 0.8, "r²SCAN+rVV10": 0.79, "optB88-vdW": 0.8, "RPBE": 0.8, "range": "0.01 eV, 1% of their mean size (0.01 eV without RPBE)", "signs": "agree"}, "in_rev-vdW-DF2": {"bonded": "Mo to 3 Mo and 2 Si; H to 1 Mo", "bonds_to_the_slab_Å": {"Mo1–Mo(s)": [2.45, 2.57, 3.03], "Mo1–Si(s)": [2.48, 2.52], "H2–Mo(s)": [1.88]}, "own_bonds_Å": {"Mo1–H2": 1.89}, "bader_charge_e": -0.06, "bader_charges_e": {"Mo1": 0.32, "H2": -0.37}, "work_function_eV": {"clean": 4.7, "with_it": 4.53}, "d_band_centre_of_the_bonded_atoms_when_clean_eV": -0.36, "largest_move_of_a_slab_atom_Å": 0.17, "wavenumbers_cm-1": "109 167 215 522 1064 1425", "poses_and_their_eV_above_it_on_the_structures_mesh": [["Mo to 3 Mo and 2 Si; H to 1 Mo", 0.0], ["Mo to 3 Mo and 3 Si; H to 1 Mo", 0.02], ["Mo to 3 Mo and 3 Si; H to 1 Si", 0.14]], "structure_Å": "Mo1 0.00 0.00 0.87; H2 1.48 1.04 1.39; Mo(s) 1.21 -1.42 -1.52; Mo(s) -0.80 0.00 -1.57; Mo(s) 1.62 1.27 -0.47; Si(s) -0.84 2.21 0.13; Si(s) -0.84 -2.25 0.11"}, "run_times": ["a search for a fragment's poses with the learned potential PET-MAD (74 atoms): 114 s on 16 vCPUs (Intel Xeon).", "relaxations with a learned potential, and not DFT (74 atoms): 7 s on one shared H100.", "rev-vdW-DF2 relaxation of a slab, 4 runs (72 to 74 atoms): 31 to 405 s each on 16 vCPUs (AMD EPYC, Intel Xeon).", "rev-vdW-DF2 single point on a slab, with a search for lower electronic states, 4 runs (72 to 74 atoms): 19 to 279 s each on 16 vCPUs (AMD EPYC).", "r²SCAN+rVV10 single point on a slab, with a search for lower electronic states, 2 runs (72 to 74 atoms): 95 to 212 s each on 16 vCPUs (AMD EPYC, Intel Xeon).", "optB88-vdW single point on a slab, with a search for lower electronic states, 2 runs (72 to 74 atoms): 30 to 93 s each on 16 vCPUs (AMD EPYC, Intel Xeon).", "RPBE single point on a slab, with a search for lower electronic states, 2 runs (72 to 74 atoms): 39 to 112 s each on 16 vCPUs (AMD EPYC, Intel Xeon).", "rev-vdW-DF2 force constants of an adsorbate by finite differences in the DFT code (74 atoms): 158 s on 16 vCPUs (AMD EPYC)."]}